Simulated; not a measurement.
{"formula": "Ca2PtB10", "space_group": "Pbam", "property": "relaxed structure and formation energy", "method": {"name": "r²SCAN", "program": "dft", "known_error": "On alloys and other crystals with few anions or none in our tests, it missed measured formation enthalpies by 0.05 eV per atom and volumes by 1.5% on average. Its competing phases and elements may have used any of our builds. Put on one zero, their energies agreed within 0.13 meV per atom in nine of ten, but about one magnetic run in fifty ended in another state."}, "notes": ["A learned potential took the relaxation's first steps, and DFT finished it. No distortion of lower symmetry was looked for, except any that an order of spins or orbitals brings, so the crystal may be unstable against one.", "The values with spin–orbit coupling rest on a further run, with no atom moved. All the others leave it out.", "The hull is built from a list of measured and predicted phases of these elements, in the same method. Most of those were relaxed by a learned potential and then loosely by DFT, which in a few left the potential's cell as it was.", "In our tests the cohesive energies of 22 transition metals missed by 0.4 eV per atom on average, and a compound carries its elements' errors in proportion.", "The states at the Fermi level are averaged over about 0.1 eV.", "A label such as B1 counts that element's sites, in the structure's order.", "The formation energy is relative to fcc Ca, fcc Pt and α-rhombohedral B.", "Our list of phases has no other structure of this formula, so none was compared."], "values": {"formation_energy_eV_per_atom": -0.504, "energy_above_hull_meV_per_atom": 24, "cohesive_energy_eV_per_atom": 6.02, "band_gap_eV": 0.0, "states_at_fermi_level_per_eV_per_atom": 0.04, "unenhanced_sommerfeld_coefficient_mJ_per_K2_per_mol_of_atoms": 0.1, "density_g_per_cm3": 4.65, "volume_Å3_per_atom": 10.54, "magnetic_order": "none", "formation_energy_with_spin_orbit_eV_per_atom": -0.504, "band_gap_with_spin_orbit_eV": 0.0, "states_at_fermi_level_with_spin_orbit_per_eV_per_atom": 0.04, "dimensions_of_bonding": 3, "is_polar": false, "nearest_neighbours_Å": {"B–B": 1.68, "Pt–B": 2.22, "Ca–B": 2.91}, "neighbours": {"Ca": "20 B at 2.91 to 3.07 Å and 2 Pt at 3.12 Å", "Pt": "8 B (6 at 2.22 and 2 at 2.24 Å) and 4 Ca at 3.12 Å", "B1": "4 B (1 at 1.68, 1 at 1.74 and 2 at 1.79 Å), 1 Pt at 2.22 Å and 4 Ca (2 at 2.98 and 2 at 2.99 Å)", "B2": "4 B (1 at 1.69, 1 at 1.75 and 2 at 1.79 Å), 1 Pt at 2.24 Å and 4 Ca (2 at 2.97 and 2 at 2.98 Å)", "B3": "5 B (1 at 1.68, 3 at 1.74 and 1 at 1.75 Å) and 4 Ca at 2.97 Å", "B4": "4 B (1 at 1.69, 1 at 1.74 and 2 at 1.79 Å), 1 Pt at 2.22 Å and 4 Ca at 2.91 to 3.07 Å"}, "shortest_distances_of_other_pairs_Å": {"Ca–Ca": 3.86}, "lowest_mixture_of_other_formulas": [{"formula": "CaB6", "space_group": "Pm-3m", "share_of_atoms": 0.869, "formation_energy_eV_per_atom": -0.477, "structure_is_from": "the Materials Project"}, {"formula": "Ca3Pt7B2", "space_group": "R-3m", "share_of_atoms": 0.105, "formation_energy_eV_per_atom": -0.917, "structure_is_by_analogy": true}, {"formula": "Ca2Pt9B4", "space_group": "P-6m2", "share_of_atoms": 0.026, "formation_energy_eV_per_atom": -0.67, "structure_is_from": "our own calculations"}], "energy_above_that_mixture_meV_per_atom": 24}, "structure": {"cell": {"a": 5.717, "b": 11.389, "c": 4.208}, "sites": [["Ca", "4g", 0.202, 0.3643, 0], ["Pt", "2b", 0, 0, 0.5], ["B", "4h", 0.0522, 0.193, 0.5], ["B", "4h", 0.1186, 0.544, 0.5], ["B", "4h", 0.1438, 0.6972, 0.5], ["B", "8i", 0.217, 0.1186, 0.2008]], "relaxed_in": "r²SCAN", "before_relaxation": {"source": "a calculated one from the Alexandria database", "space_group": "Pbam", "cell": {"a": 5.741, "b": 11.436, "c": 4.218}, "sites": [["Ca", "4g", 0.2007, 0.3639, 0], ["Pt", "2b", 0, 0, 0.5], ["B", "4h", 0.0539, 0.1937, 0.5], ["B", "4h", 0.1176, 0.5442, 0.5], ["B", "4h", 0.1422, 0.6972, 0.5], ["B", "8i", 0.2178, 0.1188, 0.2002]]}}, "notes_on_the_results": {"notes": ["No moments survive from a start with parallel spins.", "It has no gap, as the valence and conduction bands overlap, by at least 0.26 eV.", "With spin–orbit coupling it has no gap, as the valence and conduction bands overlap by at least 0.23 eV. Without it there is none, as they overlap by at least 0.26 eV. The two overlaps come from different k-points, so a change in them needn't all be the coupling's."]}, "run_times": {"relaxation_and_ground_state": ["The learned potential PET-MAD, first guess at the structure, which DFT may not use (26 atoms): 19 s on 4 vCPUs (AMD EPYC).", "r²SCAN single point, 2 runs (26 atoms): 18 s (126 k-points, light settings) and 19 s (32 k-points, spin-polarised) on 4 vCPUs (AMD EPYC).", "r²SCAN single point, 2 runs (26 atoms): 12 s (126 k-points, spin-polarised, light settings) and 15 s (324 k-points) on 16 vCPUs.", "r²SCAN relaxation (26 atoms, 140 k-points, 6 steps): 17 s on 16 vCPUs (Intel Xeon).", "r²SCAN single point with band energies, 4 runs (26 atoms, 180 k-points): from 11 s (bands at 28 k-points) to 26 s (bands at 490 k-points) on 16 vCPUs (AMD EPYC), summing to 69 s.", "r²SCAN single point with density of states (26 atoms, 64 k-points, 512-point k-mesh for the density of states): 15 s on 16 vCPUs (Intel Xeon).", "r²SCAN+SOC single point with density of states (26 atoms, 64 k-points, 512-point k-mesh for the density of states): 49 s on 16 vCPUs (AMD EPYC).", "r²SCAN+SOC single point with band energies (26 atoms, 64 k-points, bands at 13 k-points): 21 s on 16 vCPUs (AMD EPYC).", "Together these used 57 vCPU-minutes."]}}